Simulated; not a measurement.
{"formula": "Ca2MnN3", "space_group": "P-1", "property": "phonon spectrum", "method": {"name": "harmonic phonons by finite displacements in r²SCAN", "program": "The DFT code for the forces and phonopy 4.13 for the interpolation, with our own scripts for the force constants and sums", "known_error": "In our tests of r²SCAN on magnetic insulators, mostly with a U, the highest optical frequency at Γ, without any longitudinal shift, was typically 1% from the measured one and at worst 35% (17 crystals), and the entropy, which lacks the spins' part, up to 22% too low (4)."}, "notes": ["The force constants are from frozen waves at 8 distinct wavevectors, on a superlattice that is at least 10 Å across.", "The LO–TO splitting is from Born charges and ε∞ found by perturbation theory with PBEsol+U, on the crystal as relaxed in PBEsol+U, with a U of 3.9 eV on Mn, so the longitudinal modes and the highest frequency are less sure than the rest.", "The sums over the modes are given whether or not the crystal survives to each temperature, and leave out anharmonicity, thermal expansion and the spins' part.", "An instability between the calculated wavevectors could be missed, as could a weak one to a uniform strain.", "The Debye temperature is that of a Debye spectrum with the same mean frequency, and can lie far from the usual one, which rests on the sound waves.", "The dispersion's lines are in the reciprocal axes of the conventional cell, and run from Γ up to the wave that doubles the primitive cell. A point with * is interpolated, which is least sure for the lowest branches, and can make a real mode imaginary. At ζ = 0 the longitudinal modes have their shift for that direction.", "Wavevectors q are in the reciprocal axes of the conventional cell.", "The remaining notes are on the crystal's structure and ground state.", "r²SCAN can choose the wrong magnetic order, or give one to a crystal that really has none."], "caution": "The crystal's structure or ground state is in some doubt; see the notes after the results.", "values": {"has_imaginary_modes": false, "highest_frequency_cm-1": 870, "optical_frequencies_at_gamma_cm-1": [123, 156, 160, 164, 172, 186, 190, 212, 218, 218, 232, 236, 254, 272, 280, 281, 297, 309, 320, 347, 368, 381, 390, 442, 470, 567, 598, 701, 721, 722, 751, 811, 870], "frequencies_at_zone_boundary_cm-1": {"q = (1/2, 0, 0)": [77, 102, 118, 143, 147, 155, 164, 174, 185, 196, 197, 216, 224, 228, 242, 253, 260, 262, 285, 311, 315, 332, 341, 352, 403, 419, 439, 463, 568, 600, 714, 720, 755, 780, 828, 855], "q = (1/2, 0, 1/2)": [78, 99, 115, 138, 154, 166, 167, 175, 185, 194, 199, 216, 222, 235, 237, 251, 269, 279, 294, 312, 315, 328, 340, 352, 409, 410, 444, 444, 569, 603, 724, 726, 736, 784, 828, 862], "q = (1/2, 1/2, 1/2)": [86, 93, 125, 145, 150, 154, 163, 172, 184, 185, 197, 206, 224, 226, 243, 260, 269, 270, 284, 305, 332, 342, 352, 367, 367, 419, 444, 478, 573, 604, 727, 730, 745, 749, 822, 862], "q = (1/2, 1/2, 0)": [86, 88, 108, 135, 147, 159, 163, 187, 187, 206, 209, 213, 219, 230, 236, 259, 267, 285, 285, 307, 307, 337, 352, 361, 393, 416, 452, 453, 573, 600, 708, 718, 764, 772, 836, 852], "q = (0, 0, 1/2)": [89, 98, 113, 119, 153, 161, 170, 178, 196, 199, 204, 208, 214, 235, 243, 255, 263, 269, 278, 297, 304, 345, 351, 358, 389, 395, 441, 453, 568, 616, 683, 719, 741, 771, 854, 865], "q = (0, 1/2, 0)": [96, 117, 119, 139, 155, 157, 173, 186, 192, 204, 204, 220, 220, 227, 243, 251, 254, 269, 277, 292, 309, 317, 342, 351, 383, 429, 442, 469, 569, 596, 703, 734, 766, 811, 843, 861], "q = (0, 1/2, 1/2)": [105, 116, 136, 141, 141, 154, 157, 170, 180, 190, 198, 221, 225, 229, 239, 244, 248, 267, 281, 305, 313, 330, 358, 360, 369, 424, 445, 447, 571, 608, 706, 734, 752, 813, 816, 866]}, "dispersion_cm-1": {"(ζ, 0, 0)": {"ζ = 0": [0, 0, 0, 123, 156, 161, 170, 172, 190, 212, 213, 218, 232, 236, 239, 254, 272, 280, 295, 306, 320, 321, 347, 368, 381, 391, 449, 470, 567, 601, 702, 722, 751, 754, 828, 870], "ζ = 1/4*": [59, 70, 106, 134, 143, 150, 168, 170, 188, 194, 209, 213, 218, 241, 252, 256, 265, 276, 293, 296, 313, 329, 345, 360, 390, 408, 444, 466, 567, 600, 703, 730, 751, 765, 828, 864], "ζ = 1/2": [77, 102, 118, 143, 147, 155, 164, 174, 185, 196, 197, 216, 224, 228, 242, 253, 260, 262, 285, 311, 315, 332, 341, 352, 403, 419, 439, 463, 568, 600, 714, 720, 755, 780, 828, 855]}, "(0, ζ, 0)": {"ζ = 0": [0, 0, 0, 123, 156, 162, 172, 175, 187, 190, 212, 218, 227, 232, 254, 258, 276, 280, 289, 304, 321, 331, 347, 368, 381, 398, 454, 470, 567, 598, 703, 722, 751, 811, 841, 870], "ζ = 1/4*": [58, 71, 119, 135, 146, 158, 170, 172, 185, 198, 217, 221, 226, 233, 240, 253, 260, 271, 289, 293, 314, 329, 349, 354, 381, 418, 448, 470, 568, 597, 702, 734, 752, 813, 840, 867], "ζ = 1/2": [96, 117, 119, 139, 155, 157, 173, 186, 192, 204, 204, 220, 220, 227, 243, 251, 254, 269, 277, 292, 309, 317, 342, 351, 383, 429, 442, 469, 569, 596, 703, 734, 766, 811, 843, 861]}, "(0, 0, ζ)": {"ζ = 0": [0, 0, 0, 123, 156, 163, 172, 174, 187, 190, 212, 218, 219, 232, 251, 254, 276, 280, 296, 309, 313, 321, 347, 368, 381, 395, 443, 470, 567, 622, 701, 722, 730, 751, 858, 870], "ζ = 1/4*": [43, 64, 106, 120, 150, 157, 167, 179, 188, 191, 201, 217, 221, 233, 242, 263, 276, 279, 287, 293, 302, 344, 350, 359, 384, 395, 441, 462, 567, 619, 691, 718, 739, 761, 857, 867], "ζ = 1/2": [89, 98, 113, 119, 153, 161, 170, 178, 196, 199, 204, 208, 214, 235, 243, 255, 263, 269, 278, 297, 304, 345, 351, 358, 389, 395, 441, 453, 568, 616, 683, 719, 741, 771, 854, 865]}}, "density_of_states": {"bin_width_cm-1": 50, "percent_of_modes": [0, 4, 9, 15, 14, 12, 9, 7, 6, 3, 0, 3, 2, 0, 6, 4, 3, 3]}, "mean_frequency_cm-1": 357, "mean_frequency_by_element_cm-1": {"Ca": 201, "Mn": 347, "N": 463}, "debye_temperature_of_the_mean_frequency_K": 684, "widest_gap_cm-1": 89, "branch_groups": [{"branches": 28, "range_cm-1": [0, 478], "kinetic_energy_percent": {"Ca": 43, "N": 40, "Mn": 17}}, {"branches": 1, "range_cm-1": [567, 573], "kinetic_energy_percent": {"N": 88, "Mn": 12}}, {"branches": 1, "range_cm-1": [596, 622], "kinetic_energy_percent": {"N": 80, "Mn": 20}}, {"branches": 6, "range_cm-1": [683, 870], "kinetic_energy_percent": {"N": 84, "Mn": 16}}], "zero_point_energy_meV_per_atom": 66.3, "vibrational_free_energy_meV_per_atom": {"50 K": 66, "100 K": 65, "200 K": 56, "298 K": 39, "600 K": -48, "1000 K": -218}, "vibrational_entropy_J_per_K_mol_atoms": {"50 K": 0.9, "100 K": 4.4, "200 K": 12.7, "298 K": 19.7, "600 K": 34.6, "1000 K": 46.8}, "isochoric_heat_capacity_J_per_K_mol_atoms": {"50 K": 2.5, "100 K": 8.3, "200 K": 15.6, "298 K": 19.2, "600 K": 23.1, "1000 K": 24.2}, "isochoric_specific_heat_at_298_K_J_per_g_K": 0.649, "mean_on_site_force_constant_N_per_m": {"Ca": 108, "Mn": 548, "N": 220}, "rms_displacement_along_one_axis_at_298_K_Å": {"Ca": 0.087, "Mn": 0.065, "N": 0.09}, "rms_displacement_along_one_axis_at_0_K_Å": {"Ca": 0.049, "Mn": 0.037, "N": 0.06}, "rms_displacement_by_axis_at_298_K_Å": {"Ca": {"a": 0.103, "b": 0.08, "c": 0.081}, "Mn": {"a": 0.072, "b": 0.063, "c": 0.063}, "N": {"a": 0.103, "b": 0.089, "c": 0.084}}}, "structure": {"cell": {"a": 5.399, "b": 5.69, "c": 6.268, "alpha": 73.68, "beta": 69.56, "gamma": 64.33}, "sites": [["Ca", "2i", 0.0807, 0.1911, 0.1616], ["Ca", "2i", 0.3454, 0.554, 0.2971], ["Mn", "2i", 0.3545, 0.0614, 0.6845], ["N", "2i", 0.1289, 0.3746, 0.7416], ["N", "2i", 0.304, 0.916, 0.4829], ["N", "2i", 0.3795, 0.8301, 0.9244]], "relaxed_in": "r²SCAN", "starting_structure": "a guess, made by putting other elements into another crystal's structure, and relaxing or resizing it with learned potentials"}, "ground_state": {"method": "r²SCAN", "program": "dft", "energy_above_hull_meV_per_atom": 0, "magnetic_order": "antiferromagnetic"}, "notes_on_the_results": {"notes": ["The optical frequencies at Γ are without the shift of the longitudinal modes, which takes none above the highest.", "The zone's boundary is listed only where a wave doubles the cell. The softest mode there has 56% of its kinetic energy on Ca and 39% on N. N moves furthest.", "The forces are those of its calculated antiferromagnetic order at 0 K.", "The remaining notes are on the crystal's structure and ground state.", "Without a U, the gap in r²SCAN of a compound with moments on an open d shell can be several times too narrow."]}, "run_times": {"this_property": ["r²SCAN single point, 163 runs (spin-polarised): from 22 s (12 atoms, 384 k-points) to 94 s (24 atoms, 192 k-points) on 16 vCPUs (AMD EPYC), summing to 2.9 h.", "PBEsol+U single point, 4 runs (12 atoms, spin-polarised): from 12 s (48 k-points, light settings) to 20 s (60 k-points) on 4 vCPUs (AMD EPYC), summing to 67 s.", "PBEsol+U single point, 2 runs (12 atoms, spin-polarised): 23 s (280 k-points) and 34 s (384 k-points) on 16 vCPUs (AMD EPYC).", "PBEsol+U search for the lowest filling of the orbitals, 2 runs (12 atoms, 18 k-points, spin-polarised, light settings): 9 to 13 s each on 4 vCPUs (AMD EPYC).", "PBEsol+U relaxation (12 atoms, 120 k-points, spin-polarised, 6 steps): 24 s on 16 vCPUs (AMD EPYC).", "PBEsol+U single point with band energies, 3 runs (12 atoms, 280 k-points, spin-polarised): from 25 s (bands at 45 k-points) to 40 s (bands at 395 k-points) on 16 vCPUs (AMD EPYC), summing to 93 s.", "PBEsol+U DFPT permittivity and Born charges with their ground state (12 atoms, 280 k-points, further k-points of its own for the field's response, spin-polarised): 3.1 min on 16 vCPUs (AMD EPYC).", "phonopy, phonon spectrum and thermal properties from given force constants (12 atoms): 6 s on 4 vCPUs (AMD EPYC).", "phonopy, phonon density of states from given force constants (12 atoms): 4 s on 4 vCPUs (AMD EPYC).", "phonopy, phonon dispersion from given force constants (12 atoms): 2 s on 4 vCPUs (AMD EPYC).", "Together these used 48 vCPU-hours."]}}